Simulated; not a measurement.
{"formula": "CaCrO4", "space_group": "I4_1/amd", "property": "lattice thermal conductivity", "of": {"temperature_K": 300}, "method": {"name": "the phonons' Boltzmann equation with three-phonon, four-phonon and isotope scattering, and wave-like tunnelling between branches, on forces from r²SCAN", "program": "The DFT code, phono3py 4.13 and FourPhonon 1.3, with our own scripts for the force constants", "known_error": "In our test of r²SCAN near 300 K on 44 crystals that are bonded in three dimensions, it lay typically 13% above single crystals' measured values and 50% above polycrystals', and one in ten was off by a factor of 2."}, "notes": ["The conductivity is a mean over directions, for the perfect lattice as it is at 0 K, whether or not that survives to this temperature.", "The force constants were fitted to the forces in 76 randomly displaced supercells, with Born charges found by perturbation theory with r²SCAN.", "The strongest bonds set the cubic forces' share, which says little of a loosely held atom.", "The carriers' medians are weighted by the heat that each mode carries, and that of the free path needn't be the product of the other two. These medians follow whichever modes still carry the heat, so more scattering can raise them.", "Branches are counted from the lowest at each wavevector.", "The phonons' mesh has 686 wavevectors, and a listed mode's share of the heat is that of all its equivalent wavevectors together. The modes nearest Γ also stand for the longer waves that the mesh misses, so their shares, and those of the lowest frequencies, depend on the mesh. The four-phonon rates are sampled at random, so the lifetime and share of a mode that is scattered mostly that way can be far off.", "Tunnelling between branches is in the conductivity, and is left out of the shares of the heat and of the medians.", "The grains' walls are taken to scatter every phonon. The values by axis within one grain have the bulk crystal's tunnelling.", "Wavevectors q are in the reciprocal axes of the conventional cell.", "The remaining notes are on the crystal's structure and ground state.", "In a chromate or an alkali metal's vanadate, the gap in r²SCAN can be too wide, as four were by 15 to 23% in our tests."], "structure": {"origin_choice": 2, "cell": {"a": 7.23, "c": 6.254}, "sites": [["Ca", "4a", 0, 0.75, 0.125], ["Cr", "4b", 0, 0.25, 0.375], ["O", "16h", 0, 0.0702, 0.2154]], "relaxed_in": "r²SCAN", "starting_structure": "a measured one from the Crystallography Open Database"}, "values": {"conductivity_W_per_m_K": 5.2, "conductivity_by_axis_W_per_m_K": {"a": 4.5, "b": 4.5, "c": 6.5}, "isotopically_pure_conductivity_W_per_m_K": 5.2, "conductivity_in_100_nm_grains_W_per_m_K": 4.1, "conductivity_by_axis_within_one_100_nm_grain_W_per_m_K": {"a": 3.7, "b": 3.7, "c": 5.0}, "frequency_below_which_heat_is_carried_in_100_nm_grains_cm-1": {"50%": 84, "90%": 201}, "percent_of_heat_by_the_lowest_three_branches_in_100_nm_grains": 52, "lattice_thermal_diffusivity_mm2_per_s": 2.3, "isochoric_heat_capacity_MJ_per_m3_K": 2.22, "heat_carriers": {"median_free_path_nm": 19, "median_speed_km_per_s": 3.3, "median_lifetime_ps": 4.7, "percent_of_heat_capacity_that_carries_half_the_heat": 1.9}, "frequency_below_which_heat_is_carried_cm-1": {"50%": 75, "90%": 183}, "percent_of_heat_by_frequency_cm-1": {"0 to 25": 5, "25 to 50": 20, "50 to 75": 27, "75 to 100": 15, "100 to 125": 7, "125 to 150": 9, "150 to 175": 5, "175 to 200": 4, "200 to 225": 3, "225 to 250": 1, "over 250": 4}, "percent_of_heat_by_branch": {"1": 31, "2": 20, "3": 6, "4": 13, "5": 2, "6": 6, "7 to 36": 22}, "modes_that_carry_the_most_heat": [{"branch": 4, "at": "q = (1/7, 0, 1/7)", "equivalent_wavevectors": 8, "frequency_cm-1": 69, "speed_km_per_s": 6.8, "lifetime_ps": 10, "percent_of_heat": 4.7}, {"branch": 1, "at": "q = (1/7, 0, 1/7)", "equivalent_wavevectors": 8, "frequency_cm-1": 28, "speed_km_per_s": 3.1, "lifetime_ps": 36, "percent_of_heat": 3.5}, {"branch": 4, "at": "q = (1/7, 1/7, 1/7)", "equivalent_wavevectors": 8, "frequency_cm-1": 75, "speed_km_per_s": 6.4, "lifetime_ps": 8.8, "percent_of_heat": 3.1}, {"branch": 2, "at": "q = (1/7, 0, 0)", "equivalent_wavevectors": 4, "frequency_cm-1": 22, "speed_km_per_s": 3.3, "lifetime_ps": 54, "percent_of_heat": 3.0}, {"branch": 4, "at": "q = (2/7, 1/7, 1/7)", "equivalent_wavevectors": 16, "frequency_cm-1": 98, "speed_km_per_s": 5.4, "lifetime_ps": 3.7, "percent_of_heat": 1.6}, {"branch": 1, "at": "q = (2/7, 1/7, 0)", "equivalent_wavevectors": 8, "frequency_cm-1": 47, "speed_km_per_s": 5.5, "lifetime_ps": 6.8, "percent_of_heat": 1.6}, {"branch": 1, "at": "q = (2/7, 1/7, 1/7)", "equivalent_wavevectors": 16, "frequency_cm-1": 49, "speed_km_per_s": 4.0, "lifetime_ps": 6.6, "percent_of_heat": 1.5}, {"branch": 1, "at": "q = (1/7, 0, 0)", "equivalent_wavevectors": 4, "frequency_cm-1": 10, "speed_km_per_s": 1.5, "lifetime_ps": 120, "percent_of_heat": 1.5}], "heat_capacity_weighted_anharmonic_linewidth_percent_of_frequency": 3.0, "cubic_forces_at_classical_thermal_displacements_percent_of_harmonic": 14, "four_phonon_percent_of_heat_carrying_phonons_scattering": 18, "tunnelling_percent_of_conductivity": 7}, "ground_state": {"method": "r²SCAN", "program": "dft", "energy_above_hull_meV_per_atom": 0, "magnetic_order": "none"}, "notes_on_the_results": {"notes": ["The conductivity would be 32% higher without four-phonon scattering, and unchanged in the relaxation-time approximation.", "Our own correction for the longest sound waves, which phono3py's mesh samples poorly, gives 9% of the conductivity.", "Tunnelling isn't calculated again for the mean values without four-phonon scattering, with one isotope of each element and in grains, but is held at 0.38 W/(m K).", "By the fitted force constants, the lowest optical mode at Γ is 60 cm⁻¹, moving the atoms mostly perpendicular to c, with 100% of its kinetic energy on O; and the lowest mode of the waves that double the cell, at the zone-boundary point q = (0, 0, 1), is 52 cm⁻¹, moving the atoms mostly perpendicular to c, with 40% of its kinetic energy on O, 34% on Cr and 26% on Ca.", "A separate calculation of its harmonic spectrum, by frozen waves, found no imaginary mode at its own wavevectors."]}, "run_times": {"this_property": ["Drawing of randomly displaced supercells: 2 s on 4 vCPUs (AMD EPYC).", "r²SCAN single point, 66 runs: from 5 s (36 atoms, 4 k-points) to 27 s (60 atoms, 4 k-points) on 4 vCPUs (AMD EPYC), summing to 16 min.", "r²SCAN single point, 14 runs (60 atoms): from 8 s to 14 s (both of those: 2×2×2 k-mesh) on 16 vCPUs (AMD EPYC), summing to 2.6 min.", "r²SCAN DFPT permittivity and Born charges with their ground state (12 atoms, 5×5×5 k-mesh, further k-points of its own for the field's response): 8 s on 16 vCPUs (AMD EPYC).", "phono3py and FourPhonon, phonon Boltzmann transport with three-phonon scattering and randomly sampled four-phonon processes, after a fit of force constants to given forces (12 atoms, 686 three-phonon q-points): 2.2 min on 16 vCPUs (AMD EPYC).", "Together these used 2.4 vCPU-hours."]}}